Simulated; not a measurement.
{"layers_of": "Cp", "formula": "C5H5", "series": "Only the coverage changes.", "abbreviations": {"Cp": "cyclopentadienyl, C5H5"}, "face": "tetragonal MoSi₂(110)", "about": "Part of a network of reactions for the thermal atomic layer deposition of MoSi2 on itself. The slab was cut from the crystal at rev-vdW-DF2's lattice (a = 3.215, c = 7.867 Å), and is 6.8 Å thick, with its lowest 50% of atoms held and Mo and Si outermost. In rev-vdW-DF2 its surface energy is 8% above that of the lowest face that was tried, (112), at chemical potentials midway between those of the film's equilibria with its two neighbouring solids. In rev-vdW-DF2's tests of this slab with Cl, CO and an adatom, a finer k-mesh than the energies' moved an energy of adsorption by up to 0.005 eV (0.2%), a wider cell (where the site was the same) by 0.007 eV (0.3%), and more held layers by 0.04 eV (2.1%), where the percentages are of those energies' mean size. The film is taken to be this form of the crystal, though it may grow in another, or be amorphous.", "method": "Plane-wave PAW DFT in our DFT code. rev-vdW-DF2 made the structures and vibrations, from starts that learned potentials proposed, and r²SCAN+rVV10, optB88-vdW and RPBE are single points on those structures. optB88-vdW is close kin to rev-vdW-DF2, so their agreement shows little. RPBE has no dispersion, so it binds large fragments too weakly, to the slab and to each other. A star marks what is adsorbed. Energies are electronic, with no zero-point energy unless they say so. PET-MAD ran with D3 dispersion. The slab is Mo28Si56, with its lowest 42 atoms held, in a cell of 1.25 nm² by 25 Å, with a dipole correction. Its k-mesh is 2×2 shifted for structures and 3×3 for energies, which are extrapolated from a Gaussian smearing of 0.2 eV. Each energy had a search for lower electronic states. rev-vdW-DF2's also tested for a magnet, and the other methods have spin only where it found one. Each layer is the lowest that was found with every copy whole and touching the slab, and with no atom of the slab over about 1.8 Å from its site. It has to repeat with the cell, so an order that doesn't fit is missed. Copies may not come within bonding distance, of about 1.25 single bonds, except by metal, Si or B atoms, or as bare P. Nothing here tests a layer against breaking up, or against a compound of the film. The cell holds only a few copies, and some counts can't pack evenly in it. So where the binding jumps, and by how much, depends on the cell as well as on the ligand. ", "known_errors": ["Against 9 binding energies of H, O and small molecules on Ru, Rh and Ir, derived from measurements, the mean absolute error was 0.33 eV (29% of the mean size) in rev-vdW-DF2, 0.49 (43%) in r²SCAN+rVV10, 0.33 (29%) in optB88-vdW and 0.29 (25%) in RPBE. In rev-vdW-DF2, all of them were too strong. RPBE's error is mostly that of NH₃ and two alkanes, which it binds too weakly or not at all. In rev-vdW-DF2, 7 differences between them of over 0.2 eV (0.61 on average) were 25% off, and 100% had the right sign. So rev-vdW-DF2 missed our pass mark (0.2 eV and 25%, with differences under 50% off and 85% right in sign). Trends between faces are barely tested. No measured case had a halogen, a precursor or a large ligand, or was on Mo or a compound.", "Against the 7 densest layers seen in vacuum on Ru and Rh, the mean absolute error was 0.10 of a layer (17% of the mean size) in rev-vdW-DF2, 0.14 (23%) in r²SCAN+rVV10, 0.10 (17%) in optB88-vdW and 0.08 (14%) in RPBE. Ours end where one more molecule binds by under 30 kT, partly at assumed temperatures, and Cl's and Br's were 56% and 31% too dense in rev-vdW-DF2, though slow sticking may limit the measured ones. Against 2 measured falls of binding with coverage on Ru, the mean absolute error was 0.18 eV (41% of the mean size) in rev-vdW-DF2, 0.15 (34%) in r²SCAN+rVV10, 0.18 (40%) in optB88-vdW and 0.07 (16%) in RPBE. So rev-vdW-DF2 met our pass mark (20% in the layers, and 0.2 eV and 50% in the falls). No measured case was of a large ligand, or on Mo or a compound.", "For 42 random fragments and faces, a search twice as long from another seed differed by 0.010 eV a copy on average over 216 counts (4% of their mean change with coverage), and 0.24 at worst, where no atom of the slab had moved by over 0.8 Å. Where one had, it was 0.037 eV a copy on average over 69 counts (11% of their mean change with coverage), and 0.23 at worst.", "In 54 random cases with no spin in the narrower cells, VASP's r²SCAN+rVV10 gave the changes in a copy's mean energy with coverage within 0.011 eV of this program's on average (2.4% of their mean size), and 0.05 eV at worst."], "search": "At each count the learned potential PET-MAD began 80 to 96 relaxations, of ordered and random arrangements and of changes to the lowest. Another learned potential also ranked the lowest, with short anneals. DFT relaxed up to 5 of each count, and a lower one may exist.", "reaction": "5 CH4(g) → (Cp)* + 7.5 H2(g)", "how_to_read": "A further copy's energy is the mean for those added since the row before. Structures have z from the clean slab's highest atom, and leave out H. Distances between copies leave out H.", "clean_face_in_rev-vdW-DF2": {"sides_Å": [[12.02, 0.0], [-6.0, 10.42]], "repeats_of_its_smallest_cell": 7, "work_function_eV": 4.45, "highest_atoms_Å": "Si -1.30 7.20 -2.26; Si -4.73 10.17 -2.26; Si 2.13 4.22 -2.26; Si 2.99 8.68 -2.26; Si 5.56 1.24 -2.26; Si 6.42 5.71 -2.26; Si 9.86 2.73 -2.26; Si 0.45 9.17 -2.26; Si 3.02 1.73 -2.26; Si 3.88 6.20 -2.26; Si 10.75 0.25 -2.26; Si 7.31 3.22 -2.26; Si -3.84 7.69 -2.26; Si -0.41 4.71 -2.26; Mo -2.14 9.67 -2.31; Mo 0.43 2.23 -2.31; Mo 1.29 6.70 -2.31; Mo 8.16 0.74 -2.31; Mo 4.72 3.72 -2.31; Mo 5.58 8.19 -2.31; Mo -3.00 5.21 -2.31; Si -0.90 9.43 0.00; Si 1.68 1.99 0.00; Si 2.54 6.45 0.00; Si 9.40 0.50 0.00; Si 5.97 3.48 0.00; Si 6.83 7.94 0.00; Si -1.76 4.97 0.00; Si 0.04 6.94 0.00; Si -3.39 9.92 0.00; Si 3.48 3.96 0.00; Si 4.34 8.43 0.00; Si 6.91 0.99 0.00; Si 7.77 5.45 0.00; Si -0.82 2.48 0.00; Mo -2.57 7.44 -0.11; Mo 0.00 0.00 -0.11; Mo 0.86 4.46 -0.11; Mo 1.72 8.93 -0.11; Mo 4.29 1.49 -0.11; Mo 5.15 5.95 -0.11; Mo 8.59 2.98 -0.11"}, "layers": [{"copies": 1, "per_nm²": 0.8, "each_further_copy_eV": {"rev-vdW-DF2": 4.84, "r²SCAN+rVV10": 5.61, "optB88-vdW": 4.89, "RPBE": 6.56, "range": "1.72 eV, 31% of their mean size (0.77 eV without RPBE)", "signs": "agree"}, "in_rev-vdW-DF2": {"copies_by_their_bonds": {"C to 1 Mo (×5)": 1}, "bonds_to_the_slab_Å": {"C–Mo": "2.37 to 2.38"}, "mean_bader_charge_e": -0.32, "work_function_eV": 3.95, "largest_move_of_a_slab_atom_Å": 0.57, "structure_Å": "C -0.28 4.48 2.49; C 0.73 3.47 2.50; C 2.00 4.11 2.48; C 1.78 5.52 2.45; C 0.37 5.75 2.46"}}, {"copies": 2, "per_nm²": 1.6, "each_further_copy_eV": {"rev-vdW-DF2": 5.04, "r²SCAN+rVV10": 5.77, "optB88-vdW": 5.13, "RPBE": 6.93, "range": "1.89 eV, 33% of their mean size (0.73 eV without RPBE)", "signs": "agree"}, "mean_of_all_copies_eV": {"rev-vdW-DF2": 4.94, "r²SCAN+rVV10": 5.69, "optB88-vdW": 5.01, "RPBE": 6.75}, "in_rev-vdW-DF2": {"copies_by_their_bonds": {"C to 1 Mo; C to 1 Mo and 1 Si (×2)": 1, "C to 1 Mo (×5)": 1}, "bonds_to_the_slab_Å": {"C–Mo": "2.34 to 2.61", "C–Si": "2.03 to 2.12"}, "to_the_nearest_other_copy_Å": "3.76", "mean_bader_charge_e": -0.76, "work_function_eV": 3.77, "largest_move_of_a_slab_atom_Å": 0.58, "structure_Å": "C 1.86 8.45 2.24; C 0.95 7.41 1.71; C 1.76 6.13 1.73; C 2.95 6.41 2.56; C 2.99 7.76 2.83; C 7.64 1.89 2.43; C 9.04 1.61 2.44; C 9.73 2.85 2.49; C 8.77 3.90 2.52; C 7.47 3.31 2.48"}}, {"copies": 3, "per_nm²": 2.4, "each_further_copy_eV": {"rev-vdW-DF2": 5.03, "r²SCAN+rVV10": 5.87, "optB88-vdW": 4.97, "RPBE": 6.8, "range": "1.83 eV, 32% of their mean size (0.90 eV without RPBE)", "signs": "agree"}, "mean_of_all_copies_eV": {"rev-vdW-DF2": 4.97, "r²SCAN+rVV10": 5.75, "optB88-vdW": 5.0, "RPBE": 6.77}, "in_rev-vdW-DF2": {"copies_by_their_bonds": {"C to 1 Mo (×2); C to 1 Si": 1, "C to 1 Mo; C to 1 Mo and 1 Si (×2); H to 1 Mo": 1, "C to 1 Mo (×5)": 1}, "bonds_to_the_slab_Å": {"C–Mo": "2.35 to 2.58", "C–Si": "2.02 to 2.12", "H–Mo": "2.17"}, "to_the_nearest_other_copy_Å": "3.80", "mean_bader_charge_e": -0.78, "work_function_eV": 3.75, "largest_move_of_a_slab_atom_Å": 0.57, "structure_Å": "C 6.62 4.48 2.81; C 6.68 3.12 2.74; C 8.04 2.71 2.38; C 8.81 3.89 2.21; C 7.89 5.07 2.38; C 2.41 5.12 2.86; C 1.12 4.89 2.24; C 0.67 6.20 1.70; C 1.90 7.08 1.73; C 2.88 6.38 2.58; C -1.02 -0.14 2.50; C 0.08 -1.05 2.50; C 1.28 -0.28 2.47; C 0.92 1.10 2.44; C -0.50 1.18 2.46"}}, {"copies": 4, "per_nm²": 3.2, "each_further_copy_eV": {"rev-vdW-DF2": 5.66, "r²SCAN+rVV10": 6.47, "optB88-vdW": 5.52, "RPBE": 7.66, "range": "2.14 eV, 34% of their mean size (0.95 eV without RPBE)", "signs": "agree"}, "mean_of_all_copies_eV": {"rev-vdW-DF2": 5.14, "r²SCAN+rVV10": 5.93, "optB88-vdW": 5.13, "RPBE": 6.99}, "in_rev-vdW-DF2": {"copies_by_their_bonds": {"C to 1 Mo; C to 1 Mo and 1 Si (×2); H to 1 Mo": 1, "C to 1 Si": 1, "C to 1 Mo (×2); C to 1 Si": 1, "C to 1 Mo; C to 1 Si": 1}, "bonds_to_the_slab_Å": {"C–Mo": "2.34 to 2.55", "C–Si": "2.00 to 2.36", "H–Mo": "2.14"}, "to_the_nearest_other_copy_Å": "3.45 to 3.60", "mean_bader_charge_e": -0.79, "work_function_eV": 4.0, "largest_move_of_a_slab_atom_Å": 0.45, "structure_Å": "C 5.30 5.41 2.24; C 4.37 4.39 1.69; C 5.15 3.10 1.69; C 6.33 3.34 2.55; C 6.39 4.68 2.86; C -5.07 8.42 2.61; C -4.74 9.79 2.58; C -3.33 9.91 2.45; C -2.78 8.57 2.45; C -3.86 7.67 2.55; C 3.00 8.48 2.93; C 1.70 8.71 2.31; C 1.61 10.12 2.01; C 2.98 10.72 2.31; C 3.72 9.63 2.98; C -1.27 5.04 2.41; C -1.68 3.73 2.87; C -0.59 2.89 2.89; C 0.59 3.65 2.56; C 0.21 4.98 2.32"}}, {"copies": 5, "per_nm²": 4.0, "each_further_copy_eV": {"rev-vdW-DF2": 6.96, "r²SCAN+rVV10": 7.69, "optB88-vdW": 6.85, "RPBE": 8.27, "range": "1.42 eV, 19% of their mean size (0.84 eV without RPBE)", "signs": "agree"}, "mean_of_all_copies_eV": {"rev-vdW-DF2": 5.5, "r²SCAN+rVV10": 6.28, "optB88-vdW": 5.47, "RPBE": 7.25}, "in_rev-vdW-DF2": {"copies_by_their_bonds": {"C to 1 Mo": 3, "C to 1 Mo; C to 1 Mo and 1 Si (×2); H to 1 Mo": 1, "C to 1 Mo (×5)": 1}, "bonds_to_the_slab_Å": {"C–Mo": "2.33 to 2.56", "C–Si": "2.05 to 2.06", "H–Mo": "2.13"}, "to_the_nearest_other_copy_Å": "3.05 to 3.21", "mean_bader_charge_e": -0.54, "work_function_eV": 4.61, "largest_move_of_a_slab_atom_Å": 0.45, "structure_Å": "C -0.56 4.67 4.20; C -0.28 5.44 3.10; C 0.83 4.84 2.36; C 1.18 3.66 3.13; C 0.35 3.54 4.21; C -3.22 11.11 2.98; C -1.98 11.42 2.30; C -1.54 10.15 1.67; C -2.74 9.23 1.72; C -3.69 9.87 2.64; C 6.47 5.70 4.14; C 5.36 4.78 4.22; C 4.51 5.04 3.17; C 5.05 6.13 2.36; C 6.29 6.52 3.05; C 8.71 3.95 2.38; C 7.46 3.26 2.36; C 7.74 1.86 2.30; C 9.16 1.70 2.27; C 9.76 2.98 2.32; C 0.86 8.73 3.25; C 2.03 8.43 2.43; C 3.15 9.07 3.14; C 2.66 9.74 4.24; C 1.24 9.53 4.31"}}, {"copies": 6, "per_nm²": 4.8, "each_further_copy_eV": {"rev-vdW-DF2": 6.99, "r²SCAN+rVV10": 7.78, "optB88-vdW": 6.92, "RPBE": 9.28, "range": "2.36 eV, 30% of their mean size (0.86 eV without RPBE)", "signs": "agree"}, "mean_of_all_copies_eV": {"rev-vdW-DF2": 5.75, "r²SCAN+rVV10": 6.53, "optB88-vdW": 5.71, "RPBE": 7.58}, "in_rev-vdW-DF2": {"copies_by_their_bonds": {"C to 1 Mo": 4, "C to 1 Mo (×5)": 1, "C to 1 Mo; C to 1 Mo and 1 Si (×2); H to 1 Mo": 1}, "bonds_to_the_slab_Å": {"C–Mo": "2.33 to 2.64", "C–Si": "1.98 to 2.11", "H–Mo": "2.17"}, "to_the_nearest_other_copy_Å": "2.97 to 3.12", "mean_bader_charge_e": -0.5, "work_function_eV": 4.68, "largest_move_of_a_slab_atom_Å": 0.42, "structure_Å": "C 11.92 0.94 3.20; C 11.77 -0.20 2.32; C 10.94 -1.13 3.05; C 10.57 -0.56 4.26; C 11.18 0.73 4.35; C 6.48 5.53 4.31; C 5.32 4.68 4.33; C 4.61 4.88 3.16; C 5.31 5.86 2.35; C 6.47 6.25 3.13; C -0.75 5.03 4.20; C -0.50 5.55 2.94; C 0.64 4.86 2.36; C 1.08 3.93 3.38; C 0.24 4.02 4.48; C 8.68 3.97 2.38; C 7.42 3.31 2.32; C 7.68 1.91 2.24; C 9.08 1.71 2.28; C 9.71 2.98 2.35; C -2.87 11.11 3.15; C -1.77 11.40 2.27; C -1.45 10.10 1.61; C -2.67 9.24 1.82; C -3.37 9.85 2.95; C 2.25 7.55 2.97; C 1.59 7.27 4.15; C 0.74 8.38 4.45; C 0.88 9.33 3.45; C 1.83 8.84 2.45"}}], "denser_layers": "With 7 copies PET-MAD's relaxations left no such layer: a copy rose out of contact with the slab (40 starts); two copies came within bonding distance (24 starts). DFT didn't try that count. So the last row is where the search ended, and a real layer may saturate before or after it.", "whether_the_methods_agree_on_further_copies": {"margin_eV": 0.05, "on_each_member's_sign": {"agree": 6, "disagree": 0}, "on_each_pair's_order": {"agree": 13, "disagree": 1, "too_close_to_tell": 1}}, "run_times": ["a search for a fragment's layers with the learned potential PET-MAD (154 atoms): 4,450 s on 16 vCPUs (Intel Xeon).", "anneals by molecular dynamics, and relaxations with a learned potential, and not DFT, 6 runs (94 to 144 atoms): 101 to 139 s each on one shared H100.", "relaxations with a learned potential, and not DFT, 6 runs (94 to 144 atoms): 2 to 3 s each on one shared H100.", "rev-vdW-DF2 relaxation of a slab in our DFT code, 27 runs (84 to 144 atoms): 23 to 1,011 s each on 16 vCPUs (AMD EPYC, Intel Xeon).", "rev-vdW-DF2 single point on a slab in our DFT code, with a search for lower electronic states, 8 runs (84 to 144 atoms): 23 to 614 s each on 16 vCPUs (AMD EPYC, Intel Xeon).", "r²SCAN+rVV10 single point on a slab in our DFT code, with a search for lower electronic states, 7 runs (84 to 144 atoms): 89 to 320 s each on 16 vCPUs (AMD EPYC, Intel Xeon).", "optB88-vdW single point on a slab in our DFT code, with a search for lower electronic states, 7 runs (84 to 144 atoms): 34 to 221 s each on 16 vCPUs (AMD EPYC, Intel Xeon).", "RPBE single point on a slab in our DFT code, with a search for lower electronic states, 7 runs (84 to 144 atoms): 29 to 98 s each on 16 vCPUs (AMD EPYC, Intel Xeon)."]}